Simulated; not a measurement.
{"formula": "Cs2AgInCl6", "space_group": "Fm-3m", "property": "the gap and the moments in a hybrid functional", "method": {"name": "a hybrid functional, starting from the crystal as relaxed in r²SCAN+rVV10", "program": "dft", "settings": {"hybrid": "B3LYP"}, "run_in": "B3LYP", "as_run": ["The DFT code calculated the crystal as relaxed in r²SCAN+rVV10, with no atom moved, in B3LYP, which has 20% exact exchange at every range, with parameters fitted to molecules."], "in_general": "Bands and any moments are made self-consistent in the hybrid from the ground state's magnetic order, with atoms held and without spin–orbit coupling. The less a crystal screens, the more exact exchange it needs. In our tests against 125 nonmagnetic solids' measured gaps, HSE06 was mostly nearer where PBE0 gave under 5 eV, which averaged 0.5 too wide. PBE0 was nearer above. Beyond 6.5 eV both fell short. The DFT code gives the levels and the moments, and our own scripts find the band edges among them."}, "notes": ["The DFT code calculated the crystal as relaxed in r²SCAN+rVV10, with no atom moved, in B3LYP, which has 20% exact exchange at every range, with parameters fitted to molecules."], "structure": {"cell": {"a": 10.423}, "sites": [["Cs", "8c", 0.25, 0.25, 0.25], ["Ag", "4a", 0, 0, 0], ["In", "4b", 0.5, 0.5, 0.5], ["Cl", "24e", 0.2576, 0, 0]], "relaxed_in": "r²SCAN+rVV10", "starting_structure": "a measured one from the Crystallography Open Database"}, "values": {"band_gap_by_B3LYP_in_eV": 2.59}, "notes_on_the_results": {"notes": ["Band gap (B3LYP): 2.59 eV, direct, at Γ. r²SCAN+rVV10's own gap is 1.54 eV, and direct."]}, "run_times": {"this_calculation": ["B3LYP single point with band energies (10 atoms, 3×3×3 k-mesh, bands at 2 k-points): 20 s on 16 vCPUs (Intel Xeon)."]}}